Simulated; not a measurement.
{"formula": "Mn4Ge7", "space_group": "P-4c2", "property": "relaxed structure and formation energy", "method": {"name": "r²SCAN", "program": "dft", "known_error": "On magnetic metals in our tests, it missed measured formation enthalpies by 0.08 eV per atom and volumes by 2% on average. Its competing phases and elements may have used any of our builds. Put on one zero, their energies agreed within 0.13 meV per atom in nine of ten, but about one magnetic run in fifty ended in another state."}, "notes": ["A learned potential took the relaxation's first steps, and DFT finished it. No distortion of lower symmetry was looked for, except any that an order of spins or orbitals brings, so the crystal may be unstable against one.", "The hull is built from a list of measured and predicted phases of these elements, in the same method. Most of those were relaxed by a learned potential and then loosely by DFT, which in a few left the potential's cell as it was.", "In our tests the cohesive energies of 22 transition metals missed by 0.4 eV per atom on average, and a compound carries its elements' errors in proportion.", "A label such as Mn1 counts that element's sites, in the structure's order.", "The formation energy is relative to antiferromagnetic δ-Mn (lower in r²SCAN than its usual form) and diamond Ge.", "Our list of phases has no other structure of this formula, so none was compared.", "r²SCAN can give a metal moments that are too large, or that the real one lacks, and can choose the wrong order."], "caution": "Some of these results are doubtful; see the notes after them.", "structure": {"cell": {"a": 5.819, "c": 19.294}, "sites": [["Mn", "2a", 0, 0, 0.25], ["Mn", "2c", 0, 0, 0], ["Mn", "4h", 0.5, 0.5, 0.1277], ["Mn", "4i", 0, 0.5, 0.064], ["Mn", "4i", 0, 0.5, 0.3102], ["Ge", "4e", 0.3226, 0.3226, 0.25], ["Ge", "8j", 0.1674, 0.306, 0.6792], ["Ge", "8j", 0.1637, 0.2152, 0.392], ["Ge", "8j", 0.2382, 0.3373, 0.9638]], "relaxed_in": "r²SCAN", "before_relaxation": {"source": "a guess, made by putting other elements into another crystal's structure, and relaxing or resizing it with learned potentials", "space_group": "P-4c2", "cell": {"a": 5.817, "c": 18.872}, "sites": [["Mn", "2a", 0, 0, 0.25], ["Mn", "2c", 0, 0, 0], ["Mn", "4h", 0.5, 0.5, 0.1261], ["Mn", "4i", 0, 0.5, 0.0628], ["Mn", "4i", 0, 0.5, 0.3125], ["Ge", "4e", 0.3316, 0.3316, 0.25], ["Ge", "8j", 0.1639, 0.3191, 0.6803], ["Ge", "8j", 0.1677, 0.2024, 0.3907], ["Ge", "8j", 0.2342, 0.3285, 0.9633]]}}, "values": {"formation_energy_eV_per_atom": 0.051, "energy_above_hull_meV_per_atom": 163, "cohesive_energy_eV_per_atom": 3.59, "band_gap_eV": 0.0, "states_at_fermi_level_per_eV_per_atom": 0.13, "unenhanced_sommerfeld_coefficient_mJ_per_K2_per_mol_of_atoms": 0.3, "density_g_per_cm3": 7.4, "volume_Å3_per_atom": 14.85, "magnetic_order": "ferrimagnetic", "kind_of_order_is_decided_in_this_method": true, "net_moment_μB_per_formula_unit": 0.0, "dimensions_of_bonding": 3, "is_polar": false, "nearest_neighbours_Å": {"Mn–Ge": 2.44}, "neighbours": {"Mn1": "10 Ge (4 at 2.45, 2 at 2.65 and 4 at 3.16 Å) and 4 Mn at 3.13 Å", "Mn2 and Mn4": "8 Ge at 2.47 to 2.68 Å", "Mn3": "8 Ge at 2.45 to 2.77 Å", "Mn5": "8 Ge at 2.44 to 2.93 Å", "Ge1": "5 Mn (2 at 2.44, 1 at 2.65 and 2 at 2.77 Å) and 5 Ge (2 at 2.71, 1 at 2.92 and 2 at 2.96 Å)", "Ge2": "5 Mn at 2.45 to 2.93 Å and 6 Ge at 2.71 to 3.07 Å", "Ge3": "5 Mn (4 at 2.47 to 2.61 and 1 at 3.16 Å) and 7 Ge at 2.74 to 3.15 Å", "Ge4": "4 Mn at 2.50 to 2.56 Å and 6 Ge at 2.81 to 2.98 Å"}, "lowest_mixture_of_other_formulas": [{"formula": "Mn5Ge3", "space_group": "P6_3/mcm", "share_of_atoms": 0.582, "formation_energy_eV_per_atom": -0.193, "structure_is_from": "the Materials Project"}, {"formula": "Ge", "share_of_atoms": 0.418}], "energy_above_that_mixture_meV_per_atom": 163}, "notes_on_the_results": {"notes": ["The states at the Fermi level are averaged over about 0.1 eV. Its bands overlap so little that this average may be what gives it most of them, so they and the Sommerfeld coefficient are only rough.", "The relaxed crystal is itself among the listed phases, one built by analogy with a form of Re₄Ge₇.", "It has no gap, as the valence and conduction bands overlap, by at least 0.19 eV."]}, "run_times": {"relaxation_and_ground_state": ["The learned potential PET-OMat, first guess at the structure, which DFT may not use (44 atoms): 7 s on 4 vCPUs (Intel Xeon).", "r²SCAN single point (44 atoms, 16 k-points, spin-polarised): 93 s on 4 vCPUs (Intel Xeon).", "r²SCAN single point, 83 runs (spin-polarised): from 35 s (44 atoms, 50 k-points, light settings) to 5.0 min (88 atoms, 36 k-points, light settings) on 16 vCPUs (Intel Xeon), summing to 2.3 h.", "r²SCAN relaxation, 3 runs (44 atoms, 64 k-points, spin-polarised): from 2.8 min (6 steps) to 7.7 min (7 steps) on 16 vCPUs (Intel Xeon), summing to 14 min.", "r²SCAN single point with band energies, 3 runs (44 atoms, 144 k-points, spin-polarised): from 1.7 min (bands at 10 k-points) to 3.2 min (bands at 57 k-points) on 16 vCPUs (Intel Xeon), summing to 7.8 min.", "Together these used 43 vCPU-hours."]}}